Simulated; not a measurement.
{"formula": "Rb2PtI6", "space_group": "Fm-3m", "property": "surface energy and band edges", "of": {"face": "(3 3 1)", "termination": "2 I (out of RbI3), with RbI (out of RbI3) at 1.22 Å and Pt at 1.85 Å beneath it as cut"}, "method": {"name": "r²SCAN+rVV10 on a slab", "program": "dft"}, "notes": ["The cut isn't flat, but goes round some atoms.", "The cut breaks 13.2 Rb–I (3.95 Å) bonds per nm², for the two new faces together.", "The slab is bare and stoichiometric. A learned potential (PET-OMat) chose its cut and starting positions, from which r²SCAN+rVV10 relaxed it.", "The values leave out spin–orbit coupling."], "caution": "Some of these results are doubtful; see the notes after them.", "values": {"surface_energy_J_per_m2": null, "ionisation_energy_eV": null, "electron_affinity_eV": null}, "structure": {"cell": {"a": 11.178}, "sites": [["Rb", "8c", 0.25, 0.25, 0.25], ["Pt", "4a", 0, 0, 0], ["I", "24e", 0.2403, 0, 0]], "relaxed_in": "r²SCAN+rVV10", "starting_structure": "a measured one from the Crystallography Open Database", "slab": {"atoms": 36, "thickness_A": 10.3, "surface_cell": {"a": 7.9, "b": 17.67, "gamma": 77.1}}}, "ground_state": {"method": "r²SCAN+rVV10", "program": "dft", "energy_above_hull_meV_per_atom": 0, "magnetic_order": "none"}, "notes_on_the_results": {"notes": ["More than 3.5 Å below the face, neighbouring atoms move 0.5 Å against each other as the slab relaxes, so it may no longer be a piece of this crystal. So its figures are unreliable, and none is given as a value.", "The remaining notes are on the crystal's structure and ground state.", "An estimate puts this formula's other structure higher. It rests on a stored DFT result in the DFT code's r²SCAN, shifted by a fit to the scale of the DFT code's r²SCAN+rVV10. Only the shift depends on a structure that a learned potential relaxed.", "In r²SCAN+rVV10, a gap as narrow as this crystal's is often half the real one, or less."], "on_the_method": {"known_error": "None applies, since it gives no value."}}, "run_times": {"this_property": ["The learned potential PET-OMat, first guess at the structure, which DFT may not use (9 atoms): 13 s on 4 vCPUs (AMD EPYC).", "The learned potential PET-OMat, screening and relaxations of candidate slabs, 3 runs (at most 128 atoms): from 61 s (1 face) to 5.3 min (7 faces) on 16 vCPUs, summing to 7.8 min.", "r²SCAN+rVV10 relaxation in a fixed cell, 5 runs (cell with vacuum): from 13 s (18 atoms, 9 k-points, 4 steps) to 66 s (36 atoms, 9 k-points, 6 steps) on 16 vCPUs (Intel Xeon), summing to 2.8 min.", "r²SCAN+rVV10 single point, 6 runs: from 10 s (9 atoms, 108 k-points) to 77 s (27 atoms, 6 k-points, cell with vacuum) on 4 vCPUs, summing to 3.3 min.", "r²SCAN+rVV10 single point, 4 runs (cell with vacuum): from 25 s (27 atoms, 16 k-points) to 52 s (45 atoms, 12 k-points) on 16 vCPUs, summing to 2.3 min.", "r²SCAN+rVV10 single point with band energies, 2 runs (cell with vacuum): 23 s (27 atoms, 16 k-points, bands at 7 k-points) and 89 s (45 atoms, 12 k-points, bands at 14 k-points) on 16 vCPUs (Intel Xeon).", "r²SCAN+rVV10 single point with band energies (9 atoms, 4×4×4 k-mesh, bands at 1 k-point): 14 s on 4 vCPUs (Intel Xeon).", "HSE06 single point (9 atoms, 4×4×4 k-mesh): 21 s on 16 vCPUs (AMD EPYC).", "HSE06 single point, 2 runs (cell with vacuum): 66 s (18 atoms, 9 k-points) and 3.2 min (27 atoms, 6 k-points) on 16 vCPUs (Intel Xeon).", "Together these used 5.4 vCPU-hours.", "These runs were for 3 cuts of its faces together."]}}